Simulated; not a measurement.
{"formula": "SrCoO2Br", "space_group": "Cmcm", "property": "magnetic ordering temperature, exchange couplings and magnons", "method": {"name": "r²SCAN linear response, with a classical Monte Carlo", "program": "The DFT code and UppASD 6.0.2"}, "notes": ["The spins are turned slightly, with all the electrons free to relax, and the energy is mapped on E = −Σ J e·e over pairs of unit vectors, so a positive J favours parallel spins.", "The response leaves out the U with which the crystal was relaxed.", "The Curie–Weiss temperature is much rougher than an ordering temperature, and can have the wrong sign where couplings compete.", "A coupling's neighbours are the number of such pairs that an atom of its first site has, on average.", "With the same couplings, quantum spins S would have mean-field and Curie–Weiss temperatures (S + 1)/S times as large as these classical ones.", "The remaining notes are on the crystal's structure and ground state.", "In our tests on oxides, the gap in r²SCAN with a U missed measured ones by 0.5 eV on average, and was about as often too wide as too narrow.", "r²SCAN+U can choose the wrong magnetic order, or give one to a crystal that really has none."], "caution": "Some of these results are doubtful; see the notes after them.", "structure": {"cell": {"a": 5.606, "b": 12.909, "c": 5.368}, "sites": [["Sr", "4c", 0, 0.1171, 0.25], ["Co", "4c", 0, 0.4885, 0.25], ["O", "8e", 0.2792, 0, 0], ["Br", "4c", 0, 0.7511, 0.25]], "relaxed_in": "r²SCAN+U (U = 2.3 eV on Co)", "starting_structure": "a calculated one from the Alexandria database"}, "values": {"neel_temperature_K": null, "mean_field_temperature_K": 239, "curie_weiss_temperature_K": -237, "model_keeps_the_order": true, "magnon_bandwidth_meV": 65, "fastest_magnon_speed_km_per_s": 27, "mean_spins_with_what_they_induce_μB": {"Co": 1.92}, "chief_couplings": [{"pair": "Co–Co", "distance_Å": 2.7, "neighbours": 2, "spins": "opposed", "J_meV": -30.6}, {"pair": "Co–Co", "distance_Å": 5.37, "neighbours": 2, "spins": "parallel", "J_meV": 0.27}, {"pair": "Co–Co", "distance_Å": 6.22, "neighbours": 4, "spins": "opposed", "J_meV": -0.09}]}, "ground_state": {"method": "r²SCAN+U", "program": "dft", "energy_above_hull_meV_per_atom": 15, "magnetic_order": "antiferromagnetic"}, "notes_on_the_results": {"notes": ["In this calculation it is an insulator.", "All of one atom's couplings add up to: Co +61.8 meV. In such a sum each counts as positive where it favours this order. The model fades them out between 7 and 14 Å, and each sum is of the faded ones, though the chief couplings are given whole. In the model, parallel spins lie 62 meV per spin above this order, with the structure held.", "This order isn't quite stable in the model, but cooling it in UppASD finds nothing that is lower by a thousandth of its energy.", "In a classical Monte Carlo (UppASD) it orders at 14 K, against 239 K in mean field. Its couplings of over a twentieth of the strongest join the spins only into chains. The Monte Carlo's figure then rests on what little holds the order together, and on the shape of the sample that was simulated, so it isn't given as a value. Whether and where the real crystal orders would also depend on quantum fluctuations and on the anisotropy, which is left out.", "The magnons are from linear spin-wave theory without anisotropy. The long waves' speed in the slowest direction couldn't be settled.", "The response is on a k-mesh of 90 points, with a smearing of 0.05 eV."]}, "run_times": {"this_property": ["r²SCAN single point (10 atoms, 96 k-points, spin-polarised, light settings): 29 s on 4 vCPUs (Intel Xeon).", "r²SCAN single point with exchange couplings (10 atoms, 90 k-points, spin-polarised): 9.0 min on 4 vCPUs (Intel Xeon).", "UppASD, classical Heisenberg Monte Carlo temperature scan with the model's ground state and spin waves (2 spins and 116 couplings per cell, supercells of some thousands of spins): 3.2 min on 2 vCPUs (AMD EPYC).", "Together these used 44 vCPU-minutes."]}}